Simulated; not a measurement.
{"formula": "SrY2PtO5", "space_group": "P4/mbm", "property": "band gap", "method": {"name": "HSE06, without phonons or spin–orbit coupling, but for the values that name the coupling", "program": "dft", "known_error": "We have no test on such crystals, and in our tests on nine compounds of Pd, Pt or Ir without moments, none an oxide, fluoride or chloride, HSE06 missed the measured gap by 0.3 eV on average, either way."}, "notes": ["If this gap lies between the filled and the empty d levels of Pt, excitations within that shell can absorb light far below it.", "The change that spin–orbit coupling makes to the gap is from HSE06 made self-consistent with it."], "values": {"band_gap_eV": 4.26, "gap_type": "indirect, but nearly direct", "valence_top_at": "Z", "conduction_bottom_at": "M", "least_direct_gap_eV": 4.28, "least_direct_gap_at": "M", "band_gap_with_spin_orbit_eV": 4.01, "gap_type_with_spin_orbit": "indirect", "least_direct_gap_with_spin_orbit_eV": 4.1}, "structure": {"cell": {"a": 6.474, "c": 5.832}, "sites": [["Sr", "2a", 0, 0, 0], ["Y", "4h", 0.1736, 0.6736, 0.5], ["Pt", "2d", 0, 0.5, 0], ["O", "2b", 0, 0, 0.5], ["O", "8k", 0.357, 0.857, 0.2576]], "relaxed_in": "r²SCAN", "starting_structure": "a calculated one from the Alexandria database"}, "ground_state": {"method": "r²SCAN", "program": "dft", "energy_above_hull_meV_per_atom": 52, "band_gap_eV": 3.2, "band_gap_with_spin_orbit_eV": 3.07, "magnetic_order": "none"}, "run_times": {"this_property": ["HSE06 single point with band energies, 2 runs (18 atoms): 15 s (3×3×3 k-mesh, bands at 2 k-points) and 21 s (36 k-points, bands at 9 k-points) on 16 vCPUs (AMD EPYC).", "HSE06+SOC single point with band energies (18 atoms, 3×3×3 k-mesh, bands at 2 k-points): 63 s on 32 vCPUs (AMD EPYC).", "Together these used 43 vCPU-minutes."]}}